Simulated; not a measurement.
{"formula": "Ag3MnBr8", "space_group": "C2/m", "property": "one free layer's structure and bands, and the energy to peel it off the crystal", "method": {"name": "r²SCAN+U+rVV10 (U = 1.7 eV on Mn)", "program": "dft", "known_error": "Layers with moments or a Hubbard U are all but untested against measurement, and in our tests of r²SCAN+rVV10 on others its exfoliation energies lay within the wide scatter of measurements for three crystals and 35% under the one measurement for a fourth, and of gapless layers only graphene has been compared, whose work function it put 0.3 eV too low."}, "notes": ["The layer's gap and levels depend on the Hubbard U, and on the program: in our tests on three such layers, two programs' gaps differed by 0.03 to 0.5 eV.", "The layer's values leave out spin–orbit coupling.", "The free layer keeps the order of spins that it has within the crystal, though the crystal as a whole is antiferromagnetic, and no other was tried.", "The shortest contact between the crystal's layers is Br–Br.", "The layer was relaxed with about 14 Å of vacuum between its images, keeping its symmetry, and wasn't tested for distortions or unstable vibrations. Its cell is converged to about 0.3% by its stress, with any steps made between relaxations in fixed cells.", "The space group and the ground state are the bulk crystal's, as are the sizes of the errors in the later notes, though their warnings about the method hold for the layer too.", "The remaining notes are on the crystal's structure and ground state.", "r²SCAN+U+rVV10 can choose the wrong magnetic order, or give one to a crystal that really has none."], "caution": "The crystal's structure or ground state is in some doubt; see the notes after the results.", "values": {"exfoliation_energy_meV_per_Å2": 15.7, "exfoliation_energy_meV_per_atom": 70, "layer_band_gap_eV": 0.0, "layer_states_at_fermi_level_per_eV_per_atom": 0.45, "layer_gap_of_one_spin_eV": 0.19, "layer_work_function_eV": 6.59, "layer_magnetic_order": "ferrimagnetic", "layer_net_moment_μB_per_formula_unit": 4.0, "layer_thickness_between_outermost_nuclei_Å": 3.19, "layer_strain_when_freed_percent": -0.3, "layer_spacing_in_the_crystal_Å": 6.03, "shortest_contact_between_layers_Å": 3.47}, "structure": {"free_layer": {"layer_group_in_its_standard_setting": "c2/m11", "cell": {"a": 7.48, "b": 8.075, "gamma": 117.59}, "columns": ["element", "x", "y", "height_Å", "moment_within_its_sphere_μB"], "atoms": [["Ag", 0.0, 0.0, 0.0, 0.28], ["Ag", 0.0, 0.5, 0.0, -0.3], ["Ag", 0.5, 0.5, 0.0, -0.3], ["Mn", 0.5, 0.0, 0.0, 4.52], ["Br", 0.1909, 0.3818, -1.594, -0.24], ["Br", 0.1818, 0.8738, -1.589, 0.12], ["Br", 0.692, 0.8738, -1.589, 0.12], ["Br", 0.6667, 0.3335, -1.452, -0.2], ["Br", 0.3333, 0.6665, 1.452, -0.2], ["Br", 0.308, 0.1262, 1.589, 0.12], ["Br", 0.8182, 0.1262, 1.589, 0.12], ["Br", 0.8091, 0.6182, 1.594, -0.24]], "relaxed_in": "r²SCAN+U+rVV10 (U = 1.7 eV on Mn)"}, "bulk_crystal": {"cell": {"a": 13.799, "b": 7.502, "c": 7.145, "beta": 118.55}, "sites": [["Ag", "2a", 0, 0, 0], ["Ag", "4f", 0.25, 0.25, 0.5], ["Mn", "2b", 0, 0.5, 0], ["Br", "4i", 0.2587, 0, 0.2555], ["Br", "4i", 0.2671, 0, 0.7776], ["Br", "8j", 0.0055, 0.2451, 0.7511]], "relaxed_in": "r²SCAN+U+rVV10 (U = 1.7 eV on Mn)", "starting_structure": "a calculated one from the Alexandria database"}}, "ground_state": {"method": "r²SCAN+U+rVV10", "program": "dft", "energy_above_hull_meV_per_atom": 18, "magnetic_order": "antiferromagnetic"}, "notes_on_the_results": {"notes": ["The layer is a half-metal, whose Fermi level lies in the gap of one spin.", "Its electrons with a Hubbard U keep the orbitals that they fill in the crystal.", "The remaining notes are on the crystal's structure and ground state.", "The crystal's relaxation moved far from the starting structure.", "The crystal comes out as a metal with its U, which suits insulators: a U favours moments, and an order of charges or orbitals that would open a gap can be missed."]}, "run_times": {"this_property": ["r²SCAN+U+rVV10 single point, 12 runs (spin-polarised): from 45 s (12 atoms, 64 k-points, cell with vacuum) to 6.9 min (24 atoms, 384 k-points) on 16 vCPUs (AMD EPYC), summing to 57 min.", "r²SCAN+U+rVV10 relaxation in a fixed cell, 4 runs (12 atoms, 64 k-points, spin-polarised, cell with vacuum): from 71 s to 79 s (both of those: 4 steps) on 16 vCPUs (AMD EPYC), summing to 5.0 min.", "r²SCAN+U+rVV10 single point with band energies, 3 runs (12 atoms, 64 k-points, spin-polarised, cell with vacuum): from 89 s (bands at 101 k-points) to 2.1 min (bands at 60 k-points) on 16 vCPUs (AMD EPYC), summing to 5.2 min.", "Together these used 18 vCPU-hours."]}}